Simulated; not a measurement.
{"series": "Core levels after a step on α-cristobalite SiO₂(101) with 4.9 single silanols per nm²: first MCl₅ binds at O–H and loses Cl as HCl; and in this step AlHMe₂ monomer swaps H for the grafted group's Cl", "what_changes": "the central atom M", "about": "These values are gathered from the members' own records, and the series may have further members that aren't given here. A pair of members is compared in the methods that have both. The methods disagree on it if two put it in opposite orders, each by more than any stated margin, and it's otherwise too close to tell if one is within that margin. Signs are counted likewise. A percentage is null where the mean size is within the margin. Agreement between methods doesn't show that they're right.", "quantities": [{"quantity": "Cl 2p3/2 binding energy from the clean face's vacuum level, in eV", "methods_and_checks": ["Plane-wave PAW DFT in VASP 6.6.1, as the difference of total energies with and without a core hole, corrected on a surface for the hole's periodic images. Each functional takes the same structure, which r²SCAN+rVV10 in our DFT code relaxed, mostly from a learned potential's proposal. Each element's binding energies are tied to one measured line, so the functionals' agreement on their size shows little, and it's their changes between members that test them. The runs have a frozen core, and on our test molecules r²SCAN's 2p shifts of Al, Si, P and S were on average 6 to 7% larger than all-electron PySCF's, by up to 0.6 eV, and some metals' were off by as large a share or more. A small shift whose initial- and final-state parts nearly cancel can be off by a larger one. A member with unlike atoms of an element gives the sort that its note names. Unless the quantity names an element, that atom can be of another element from one member to the next, as the one that binds comes first. Outside metals each face has its own zero, its vacuum level, so a change of binding energy between faces includes that of their potentials, and spectra wouldn't show it as it stands. Members can differ in their site and coverage, and their own records have the known errors."], "members": [{"member": "Mo", "note": "2p3/2 of Cl in Cl3HMo, bonded to Mo; its sort is unchecked against measurements", "r²SCAN": 205.17, "HSE06": 205.24, "PBEsol": 205.2}, {"member": "W", "note": "2p3/2 of Cl in Cl3HW, bonded to W; the mean of 2 at 204.14 and 1 at 204.72 in r²SCAN; its own record has a doubt; its sort is unchecked against measurements. At least one line's energy was slow to settle, probably as electrons drifted into a level that the hole pulls down, so every functional's value may include some or all of that transfer.", "r²SCAN": 204.34, "HSE06": 204.38, "PBEsol": 204.36}], "agreement": {"margin": 0.1, "all methods": {"on_each_member's_sign": {"agree": 2, "disagree": 0}, "on_each_pair's_order": {"agree": 1, "disagree": 0}}, "HSE06 against r²SCAN": {"on_each_member's_sign": {"agree": 2, "disagree": 0}, "on_each_pair's_order": {"agree": 1, "disagree": 0}, "mean_difference": 0.055, "mean_absolute_difference_as_percent_of_the_mean_size": 0.0, "mean_absolute_difference_in_changes_between_members_as_percent_of_their_mean_size": 3.6}, "PBEsol against r²SCAN": {"on_each_member's_sign": {"agree": 2, "disagree": 0}, "on_each_pair's_order": {"agree": 1, "disagree": 0}, "mean_difference": 0.025, "mean_absolute_difference_as_percent_of_the_mean_size": 0.0, "mean_absolute_difference_in_changes_between_members_as_percent_of_their_mean_size": 1.2}}}, {"quantity": "shift from the substrate's own line, of a surface atom that the species has changed, in eV", "methods_and_checks": ["Plane-wave PAW DFT in VASP 6.6.1, as the difference of total energies with and without a core hole, corrected on a surface for the hole's periodic images. Each functional takes the same structure, which r²SCAN+rVV10 in our DFT code relaxed, mostly from a learned potential's proposal. Each element's binding energies are tied to one measured line, so the functionals' agreement on their size shows little, and it's their changes between members that test them. The runs have a frozen core, and on our test molecules r²SCAN's 2p shifts of Al, Si, P and S were on average 6 to 7% larger than all-electron PySCF's, by up to 0.6 eV, and some metals' were off by as large a share or more. A small shift whose initial- and final-state parts nearly cancel can be off by a larger one. A member with unlike atoms of an element gives the sort that its note names. Unless the quantity names an element, that atom can be of another element from one member to the next, as the one that binds comes first. Outside metals each face has its own zero, its vacuum level, so a change of binding energy between faces includes that of their potentials, and spectra wouldn't show it as it stands. Members can differ in their site and coverage, and their own records have the known errors."], "members": [{"member": "Mo", "note": "1s of surface O bonded to Si, and to Mo of the species; its sort is unchecked against measurements", "r²SCAN": 0.61, "HSE06": 0.61, "PBEsol": 0.63}, {"member": "W", "note": "1s of surface O bonded to Si, and to W of the species; its sort is unchecked against measurements", "r²SCAN": -0.15, "HSE06": -0.13, "PBEsol": -0.11}], "agreement": {"margin": 0.1, "all methods": {"on_each_member's_sign": {"agree": 2, "disagree": 0}, "on_each_pair's_order": {"agree": 1, "disagree": 0}}, "HSE06 against r²SCAN": {"on_each_member's_sign": {"agree": 2, "disagree": 0}, "on_each_pair's_order": {"agree": 1, "disagree": 0}, "mean_difference": 0.01, "mean_absolute_difference_as_percent_of_the_mean_size": 2.6, "mean_absolute_difference_in_changes_between_members_as_percent_of_their_mean_size": 2.6}, "PBEsol against r²SCAN": {"on_each_member's_sign": {"agree": 2, "disagree": 0}, "on_each_pair's_order": {"agree": 1, "disagree": 0}, "mean_difference": 0.03, "mean_absolute_difference_as_percent_of_the_mean_size": 7.9, "mean_absolute_difference_in_changes_between_members_as_percent_of_their_mean_size": 2.6}}}]}